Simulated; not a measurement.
{"series": "elimination from an adsorbed fragment, as the crystal changes (reaction: SiH₂* → Si* + H₂(g); face: (001)-2×1; cover of the other sites: none; site: neighbouring atoms of two dimers in one row, bridged)", "what_changes": "the crystal", "about": "These values are gathered from the members' own records, and the series may have further members that aren't given here. A pair of members is compared in the methods that have both. The methods disagree on it if two put it in opposite orders, each by more than any stated margin, and it's otherwise too close to tell if one is within that margin. Signs are counted likewise. A percentage is null where the mean size is within the margin. Agreement between methods doesn't show that they're right.", "quantities": [{"quantity": "the barrier from the lowest earlier minimum on the surface to the saddle, in eV", "methods_and_checks": ["Plane-wave PAW DFT on slabs in the DFT code, with no zero-point terms. A learned potential proposed the structures, r²SCAN+rVV10 converged them, and any other method is a single point on those. This sort of step hasn't been checked against measurements. Where 17 of our saddles' energies from the gas were set against experiments, mostly for small molecules on silicon and metals, r²SCAN+rVV10 was off by 0.38 eV on average (70% of their mean size), and too low in 16. On the same structures the error was 0.30 eV (55%) in rev-vdW-DF2, 0.28 eV (51%) in RPBE. RPBE has no dispersion term, so can put a state that dispersion binds, as it does a large adsorbed molecule, far too high. The methods' agreement is therefore also counted without it."], "members": [{"member": "Ge, bridging neighbouring atoms of two dimers in one row (Ge and Ge)", "r²SCAN+rVV10": 1.92, "HSE06-D3(BJ)": 1.95, "rev-vdW-DF2": 1.79, "RPBE": 1.82}, {"member": "Si, bridging neighbouring atoms of two dimers in one row (Si and Si)", "r²SCAN+rVV10": 1.95, "HSE06-D3(BJ)": 1.99, "rev-vdW-DF2": 1.84, "RPBE": 1.85}], "agreement": {"margin": 0.03, "all methods but RPBE": {"on_each_member's_sign": {"agree": 2, "disagree": 0}, "on_each_pair's_order": {"agree": 0, "disagree": 0, "too_close_to_tell": 1}}, "all methods": {"on_each_member's_sign": {"agree": 2, "disagree": 0}, "on_each_pair's_order": {"agree": 0, "disagree": 0, "too_close_to_tell": 1}}, "HSE06-D3(BJ) against r²SCAN+rVV10": {"on_each_member's_sign": {"agree": 2, "disagree": 0}, "on_each_pair's_order": {"agree": 0, "disagree": 0, "too_close_to_tell": 1}, "mean_difference": 0.035, "mean_absolute_difference_as_percent_of_the_mean_size": 1.8, "mean_absolute_difference_in_changes_between_members_as_percent_of_their_mean_size": 33.3}, "rev-vdW-DF2 against r²SCAN+rVV10": {"on_each_member's_sign": {"agree": 2, "disagree": 0}, "on_each_pair's_order": {"agree": 0, "disagree": 0, "too_close_to_tell": 1}, "mean_difference": -0.12, "mean_absolute_difference_as_percent_of_the_mean_size": 6.2, "mean_absolute_difference_in_changes_between_members_as_percent_of_their_mean_size": 66.7}, "RPBE against r²SCAN+rVV10": {"on_each_member's_sign": {"agree": 2, "disagree": 0}, "on_each_pair's_order": {"agree": 0, "disagree": 0, "too_close_to_tell": 1}, "mean_difference": -0.1, "mean_absolute_difference_as_percent_of_the_mean_size": 5.2, "mean_absolute_difference_in_changes_between_members_as_percent_of_their_mean_size": 0.0}}}, {"quantity": "the largest rise on the whole way from the reactants to the products, any desorption included, in eV", "methods_and_checks": ["Plane-wave PAW DFT on slabs in the DFT code, with no zero-point terms. A learned potential proposed the structures, r²SCAN+rVV10 converged them, and any other method is a single point on those. This sort of step hasn't been checked against measurements. Where 17 of our saddles' energies from the gas were set against experiments, mostly for small molecules on silicon and metals, r²SCAN+rVV10 was off by 0.38 eV on average (70% of their mean size), and too low in 16. On the same structures the error was 0.30 eV (55%) in rev-vdW-DF2, 0.28 eV (51%) in RPBE. RPBE has no dispersion term, so can put a state that dispersion binds, as it does a large adsorbed molecule, far too high. The methods' agreement is therefore also counted without it."], "members": [{"member": "Ge, bridging neighbouring atoms of two dimers in one row (Ge and Ge)", "r²SCAN+rVV10": 1.92, "HSE06-D3(BJ)": 1.95, "rev-vdW-DF2": 1.79, "RPBE": 1.82}, {"member": "Si, bridging neighbouring atoms of two dimers in one row (Si and Si)", "r²SCAN+rVV10": 1.95, "HSE06-D3(BJ)": 1.99, "rev-vdW-DF2": 1.84, "RPBE": 1.85}], "agreement": {"margin": 0.03, "all methods but RPBE": {"on_each_member's_sign": {"agree": 2, "disagree": 0}, "on_each_pair's_order": {"agree": 0, "disagree": 0, "too_close_to_tell": 1}}, "all methods": {"on_each_member's_sign": {"agree": 2, "disagree": 0}, "on_each_pair's_order": {"agree": 0, "disagree": 0, "too_close_to_tell": 1}}, "HSE06-D3(BJ) against r²SCAN+rVV10": {"on_each_member's_sign": {"agree": 2, "disagree": 0}, "on_each_pair's_order": {"agree": 0, "disagree": 0, "too_close_to_tell": 1}, "mean_difference": 0.035, "mean_absolute_difference_as_percent_of_the_mean_size": 1.8, "mean_absolute_difference_in_changes_between_members_as_percent_of_their_mean_size": 33.3}, "rev-vdW-DF2 against r²SCAN+rVV10": {"on_each_member's_sign": {"agree": 2, "disagree": 0}, "on_each_pair's_order": {"agree": 0, "disagree": 0, "too_close_to_tell": 1}, "mean_difference": -0.12, "mean_absolute_difference_as_percent_of_the_mean_size": 6.2, "mean_absolute_difference_in_changes_between_members_as_percent_of_their_mean_size": 66.7}, "RPBE against r²SCAN+rVV10": {"on_each_member's_sign": {"agree": 2, "disagree": 0}, "on_each_pair's_order": {"agree": 0, "disagree": 0, "too_close_to_tell": 1}, "mean_difference": -0.1, "mean_absolute_difference_as_percent_of_the_mean_size": 5.2, "mean_absolute_difference_in_changes_between_members_as_percent_of_their_mean_size": 0.0}}}, {"quantity": "the reaction energy, in eV", "methods_and_checks": ["Plane-wave PAW DFT on slabs in the DFT code, with no zero-point terms. A learned potential proposed the structures, r²SCAN+rVV10 converged them, and any other method is a single point on those. This sort of step hasn't been checked against measurements. Where 17 of our saddles' energies from the gas were set against experiments, mostly for small molecules on silicon and metals, r²SCAN+rVV10 was off by 0.38 eV on average (70% of their mean size), and too low in 16. On the same structures the error was 0.30 eV (55%) in rev-vdW-DF2, 0.28 eV (51%) in RPBE. RPBE has no dispersion term, so can put a state that dispersion binds, as it does a large adsorbed molecule, far too high. The methods' agreement is therefore also counted without it."], "members": [{"member": "Ge, bridging neighbouring atoms of two dimers in one row (Ge and Ge)", "r²SCAN+rVV10": 1.17, "HSE06-D3(BJ)": 1.17, "rev-vdW-DF2": 0.94, "RPBE": 0.88}, {"member": "Si, bridging neighbouring atoms of two dimers in one row (Si and Si)", "r²SCAN+rVV10": 1.26, "HSE06-D3(BJ)": 1.29, "rev-vdW-DF2": 1.09, "RPBE": 1.02}], "agreement": {"margin": 0.03, "all methods but RPBE": {"on_each_member's_sign": {"agree": 2, "disagree": 0}, "on_each_pair's_order": {"agree": 1, "disagree": 0}}, "all methods": {"on_each_member's_sign": {"agree": 2, "disagree": 0}, "on_each_pair's_order": {"agree": 1, "disagree": 0}}, "HSE06-D3(BJ) against r²SCAN+rVV10": {"on_each_member's_sign": {"agree": 2, "disagree": 0}, "on_each_pair's_order": {"agree": 1, "disagree": 0}, "mean_difference": 0.015, "mean_absolute_difference_as_percent_of_the_mean_size": 1.2, "mean_absolute_difference_in_changes_between_members_as_percent_of_their_mean_size": 33.3}, "rev-vdW-DF2 against r²SCAN+rVV10": {"on_each_member's_sign": {"agree": 2, "disagree": 0}, "on_each_pair's_order": {"agree": 1, "disagree": 0}, "mean_difference": -0.2, "mean_absolute_difference_as_percent_of_the_mean_size": 16.5, "mean_absolute_difference_in_changes_between_members_as_percent_of_their_mean_size": 66.7}, "RPBE against r²SCAN+rVV10": {"on_each_member's_sign": {"agree": 2, "disagree": 0}, "on_each_pair's_order": {"agree": 1, "disagree": 0}, "mean_difference": -0.265, "mean_absolute_difference_as_percent_of_the_mean_size": 21.8, "mean_absolute_difference_in_changes_between_members_as_percent_of_their_mean_size": 55.6}}}]}